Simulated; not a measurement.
{"formula": "Y3Pd12Cu", "space_group": "P4/mmm", "property": "orbital make-up of the electronic states", "method": {"name": "r²SCAN, with Löwdin's projections of the states", "program": "our DFT code", "known_error": "In our tests on 61 crystals, our DFT code and VASP agreed within 0.05 eV on a centre and 1 point on a share nine times in ten, but another choice of orbitals often changes a share by 10 to 60% of itself, and typically moves a centre by 0.1 eV, or by 0.3 for an early metal's d and 0.7 for a metal's p."}, "notes": ["Our DFT code projects the states on free atoms' orbitals, made orthogonal by Löwdin's method, and our own script averages over energy, so counts and shares are approximate.", "A shell's centre is the mean energy of the middle 80% of its filled states, over all its element's atoms, and its marks are the means around their 10% and 90% points. Its count includes its share of the bonds, so a formally empty shell has one too.", "Energies are from the Fermi level, and states are counted down to −12 eV, or −17 for Y 4d. A shell may have gaps between its marks, so its centre is a mean and needn't be a level. Weight in a distant band can pull a mark far out, and the centre too.", "Densities of states are of both spins, and are converged to about 5%, except beside narrow peaks and in dips. Those at the Fermi level are averaged over about 0.1 eV, so beside a steep edge they take in its tail.", "The rest of the states lies in shells that aren't named, such as most elements' outer s, or in no orbital, as between the atoms. Most metals' empty p shells aren't projected on, so their neighbours' counts and shares take in part of that weight.", "The d shell of Y is wide enough to take in part of the neighbours' states, so its weight in the filled states and at the Fermi level can be too high."], "caution": "The crystal's structure or ground state is in some doubt; see the notes after the results.", "structure": {"cell": {"a": 4.072, "c": 15.874}, "sites": [["Y", "1a", 0, 0, 0], ["Y", "2g", 0, 0, 0.2594], ["Pd", "1c", 0.5, 0.5, 0], ["Pd", "1d", 0.5, 0.5, 0.5], ["Pd", "2h", 0.5, 0.5, 0.2588], ["Pd", "4i", 0, 0.5, 0.1294], ["Pd", "4i", 0, 0.5, 0.3882], ["Cu", "1b", 0, 0, 0.5]], "relaxed_in": "r²SCAN", "starting_structure": "a calculated one from the Alexandria database"}, "values": {"filled_shells": {"Y 4d": {"electrons_per_atom": 2.0, "centre_eV": -2.88, "lower_mark_eV": -4.5, "upper_mark_eV": -0.7}, "Pd 4d": {"electrons_per_atom": 9.4, "centre_eV": -2.61, "lower_mark_eV": -4.2, "upper_mark_eV": -0.9}, "Cu 3d": {"electrons_per_atom": 9.8, "centre_eV": -2.06, "lower_mark_eV": -3.6, "upper_mark_eV": -0.9}}, "states_at_the_fermi_level_per_eV_per_atom": 0.71, "mean_states_per_eV_per_atom_in_ranges_from_the_fermi_level": {"−1.5 to 0 eV": 1.24, "−0.3 to 0 eV": 0.73, "0 to 0.3 eV": 0.48, "0 to 1.5 eV": 0.23}, "shares_at_the_fermi_level_percent": {"Pd 4d": 64, "Y 4d": 11, "Cu 3d": 4, "the rest": 21}, "states_at_the_fermi_level_per_eV_per_atom_of_its_element": {"Y 4d": 0.43, "Pd 4d": 0.61, "Cu 3d": 0.4}}, "ground_state": {"method": "r²SCAN", "program": "our DFT code", "energy_above_hull_meV_per_atom": 23, "magnetic_order": "ferromagnetic", "kind_of_order_is_decided_in_this_method": false}, "notes_on_the_results": {"notes": ["Within 1.5 eV of the Fermi level the density of states, per eV and atom and averaged over about 0.1 eV, is highest (2.14) at the lower end of that range. Within 1.5 eV of the Fermi level it is lowest (0.085) at the upper end of that range.", "The remaining notes are on the crystal's structure and ground state.", "The magnetic order is undecided, since the lowest states are too close to rank with confidence. DFT often gives a metal weak moments that the real one lacks, so this one's may not be real."]}, "run_times": {"this_property": ["Our DFT code, r²SCAN single point with density of states, 2 runs (16 atoms, 1,280-point k-mesh for the density of states, spin-polarised): 90 s (243 k-points) and 1.8 min (676 k-points) on 16 vCPUs."]}}